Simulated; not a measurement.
{"material": "amorphous SiO₂/largely crystalline HfO₂ with an oxide layer of 50% Mo and 50% Zr", "family": "dipole layers between amorphous silica and largely crystalline hafnia", "design": {"dopant": "Zr", "codopant": "Mo", "share": 50}, "added_cations_1e14_per_cm2": {"Mo": 3.63, "Zr": 3.63}, "method": "Learned potentials made this structure. NEP89 quenched the two films, and PET-MAD relaxed them, and then, with every mass set to 25 u, melted the middle of the stack at 5000 K, held it at 3200 K for 4.5 ps, cooled it to 1400 K in 9 ps and then to 100 K, and relaxed it. r²SCAN at 500 eV (PAW, Γ point, dipole correction) then relaxed it for up to 12 steps, towards 0.12 eV/Å. Atoms tagged 0 stayed where the potentials put them, and those tagged 2 moved as one body. The undoped stacks' and crystalline oxides' values were calculated beforehand in the DFT code, with the same PAW files. A threshold shift is the vacuum step of a blank, which is the same stack with a layer of HfO₂, less this stack's.", "check_against_measurements": "This method missed its check: for six elements, differences between mean shifts were 0.32 V off, where 0.25 was allowed and predicting no change gives 0.44. That supports a large change's direction, and not its size. The other quantities are unchecked. No measured shift was compared for Mo. No measured shift was compared for Zr.", "limits": "There is no silicon channel, gate metal or fixed charge, and the layer was put at the interface by hand. The potentials have no explicit long-range electrostatics. PET-MAD's energies favour large dipoles more than r²SCAN's do, so it probably exaggerates differences between layers. The slab's free faces can set its gap. The melt's height is fixed by an assumed volume for each oxide, which the added thickness mostly repeats.", "note": "This is one small glass. Its step scatters from glass to glass by 0.6 to 1.2 V, depending on the layer, so only the mean of many is a prediction. A state's shares are as the DFT code divides it among the atoms, and another division would give other shares.", "zero_of_the_shifts": "The blank only adds HfO₂ to HfO₂, which should shift nothing, yet its vacuum step lies 0.26 ± 0.05 V from that of the stack with no layer, for an unknown cause. So the zero of these shifts is unsure by about that much, and those from the blank were mostly more negative than the measured ones. This layer's mean shift is negative from the blank and positive from the stack with no layer, so the calculation doesn't show which way it moves a threshold.", "threshold_shift_of_all_cells_V": {"mean": -0.153, "standard_error": 0.071, "cells": 123, "mean_from_the_stack_with_no_layer": 0.115}, "r2SCAN": {"vacuum_step_hafnia_less_silica_eV": -0.746, "slab_gap_eV": 2.019, "highest_filled_state_shares": {"Si": 0.0, "O": 0.94, "Hf": 0.06, "Mo": 0.0, "Zr": 0.0}, "lowest_empty_state_shares": {"Si": 0.0, "O": 0.39, "Hf": 0.04, "Mo": 0.55, "Zr": 0.03}, "threshold_shift_V": -0.415, "largest_force_left_eV_per_angstrom": 0.104, "dopants": {"Mo": {"effective_coordination_number": 3.88, "oxygen_bond_angstrom": 1.774, "share_of_its_oxygens_on_Si": 0.06, "share_of_its_oxygens_on_Hf": 0.47}, "Zr": {"effective_coordination_number": 4.65, "oxygen_bond_angstrom": 2.035, "share_of_its_oxygens_on_Si": 0.33, "share_of_its_oxygens_on_Hf": 0.62}}, "Si_O_Si_bridges": 43, "oxygens_on_one_Si": 10, "O_O_bonds": 0}, "structure_from_the_learned_potentials": {"cell_angstrom": [10.5, 10.5, 30.0], "elements": "Si Si O O Si O Si O Si Si O O O O O O Si O O Si O O Si O O O O O Si O O O O Si O O Si Si O O Si O Si Si O O Si Si O O O O O O Si O O O O O O O Si O O Si O Si Si O O Si O O O O O O Hf O Hf O O O Hf O O O O O O O Hf O O Hf O O O Hf O Hf Hf Hf Hf O Hf O Hf Hf O Hf O O O O O Hf O O Hf Hf O O Hf Hf O O O O O O O O O Hf Hf O O O Hf O Hf Hf O Mo O Mo O O O O O Mo Mo O O O Zr O O O O O O O O Zr O Zr O Zr", "tags": "0101000011100001110111100100111111100110000111000101011000111001111011102221111221112111112212221111212212212112212121122121211112111222112111121111111111111111111111111111", "positions_angstrom": [[4.026, 0.804, 6.004], [6.82, 1.25, 12.46], [7.85, 9.579, 5.158], [7.768, 6.875, 9.681], [6.425, 9.243, 5.915], [7.815, 1.216, 8.372], [9.622, 6.257, 5.833], [5.628, 2.714, 8.651], [5.329, 9.175, 10.146], [2.592, 2.735, 10.354], [0.615, 5.81, 11.527], [0.784, 2.546, 5.313], [5.471, 4.987, 5.364], [0.204, 5.222, 5.132], [9.85, 6.064, 7.452], [5.375, 7.894, 9.121], [6.542, 1.558, 9.398], [1.813, 10.116, 9.585], [6.724, 6.075, 7.425], [6.368, 6.595, 8.926], [10.159, 4.462, 9.51], [3.661, 3.903, 10.071], [0.126, 4.333, 11.063], [9.876, 7.841, 5.486], [8.093, 5.905, 5.323], [5.493, 0.949, 15.883], [2.8, 4.302, 5.252], [1.184, 4.244, 7.326], [7.347, 8.799, 12.501], [5.775, 0.134, 9.557], [1.591, 6.175, 9.074], [2.227, 2.086, 8.945], [3.846, 8.982, 14.631], [4.783, 4.092, 8.929], [5.664, 5.284, 9.564], [3.598, 0.368, 7.537], [8.024, 10.09, 8.281], [1.038, 6.916, 10.42], [3.952, 9.515, 10.843], [4.524, 2.376, 5.848], [1.084, 0.961, 5.616], [5.212, 10.276, 5.531], [9.383, 9.387, 5.728], [8.746, 8.002, 10.286], [9.304, 2.837, 15.107], [3.242, 1.614, 11.31], [1.238, 4.073, 5.714], [2.177, 0.593, 8.326], [4.113, 4.438, 7.505], [7.643, 10.389, 12.755], [6.049, 7.687, 5.517], [2.096, 7.891, 11.036], [2.629, 0.649, 5.135], [8.31, 9.461, 9.722], [4.184, 1.47, 16.669], [6.734, 9.429, 7.518], [9.28, 9.691, 7.333], [1.032, 0.646, 7.204], [7.009, 1.908, 10.958], [1.343, 3.297, 11.167], [10.254, 7.718, 9.869], [10.432, 10.447, 5.034], [4.257, 4.004, 5.947], [1.856, 9.976, 12.474], [7.268, 2.223, 13.715], [2.372, 9.481, 11.013], [6.243, 8.687, 11.362], [0.467, 5.274, 8.346], [3.901, 1.829, 12.766], [8.692, 8.107, 11.899], [3.02, 1.45, 14.023], [6.55, 6.152, 5.83], [5.49, 9.864, 24.154], [7.956, 8.445, 22.811], [2.94, 9.988, 24.267], [6.684, 8.348, 18.751], [4.193, 1.319, 18.343], [0.184, 1.222, 22.215], [7.818, 3.219, 18.88], [10.463, 10.015, 24.31], [9.792, 1.441, 23.957], [9.269, 6.722, 20.388], [0.155, 8.413, 22.219], [6.464, 4.878, 18.76], [9.559, 4.778, 23.824], [3.971, 8.728, 17.903], [8.142, 10.463, 16.683], [9.344, 2.922, 20.221], [1.374, 3.185, 16.462], [0.235, 4.83, 22.203], [3.052, 6.645, 24.194], [7.98, 4.593, 22.64], [7.839, 9.993, 18.622], [0.555, 3.104, 24.103], [8.425, 6.471, 24.285], [6.712, 10.049, 22.584], [2.989, 0.368, 16.465], [9.45, 2.057, 17.719], [4.104, 6.682, 20.151], [5.124, 8.3, 20.078], [5.52, 1.389, 22.348], [5.373, 1.444, 20.149], [4.195, 8.327, 23.705], [1.885, 3.1, 22.578], [7.815, 6.553, 18.939], [2.708, 8.354, 22.291], [1.596, 10.051, 22.66], [4.074, 3.077, 16.531], [4.247, 1.141, 23.958], [0.142, 1.391, 20.112], [1.23, 6.672, 20.545], [9.617, 8.12, 23.862], [0.365, 6.531, 24.166], [5.415, 8.4, 22.076], [2.785, 4.892, 22.35], [1.386, 3.04, 20.574], [5.772, 1.831, 24.966], [5.042, 4.91, 20.23], [9.411, 10.227, 19.826], [8.642, 3.051, 24.666], [6.921, 6.419, 22.767], [10.493, 4.903, 20.103], [8.031, 0.961, 23.236], [1.283, 4.685, 18.667], [4.314, 5.028, 23.859], [8.356, 4.028, 13.563], [6.106, 8.563, 16.135], [4.071, 10.078, 20.152], [6.546, 3.066, 20.44], [3.471, 3.105, 24.028], [1.406, 10.07, 20.511], [6.665, 6.57, 20.658], [1.599, 8.562, 15.729], [5.543, 6.857, 24.141], [2.725, 1.236, 22.436], [1.678, 6.555, 22.596], [5.45, 4.751, 16.9], [6.655, 10.242, 20.562], [6.003, 4.384, 24.645], [5.403, 4.999, 22.23], [2.676, 10.226, 18.699], [9.267, 8.102, 18.233], [0.086, 8.279, 20.046], [6.832, 2.898, 23.726], [4.455, 6.328, 12.72], [4.422, 8.253, 16.177], [6.841, 4.738, 12.274], [0.028, 2.16, 16.272], [1.214, 8.73, 18.327], [9.441, 8.324, 15.581], [3.986, 3.088, 20.276], [9.005, 4.898, 18.655], [6.872, 7.983, 13.77], [5.262, 4.904, 13.09], [0.274, 7.951, 16.77], [0.501, 0.636, 15.471], [4.18, 3.449, 12.852], [6.986, 3.288, 16.839], [2.637, 3.342, 18.65], [1.472, 1.398, 18.547], [5.26, 0.972, 12.723], [5.838, 4.834, 14.773], [9.514, 3.788, 12.067], [4.322, 6.497, 16.157], [8.657, 5.692, 14.437], [6.893, 1.308, 18.592], [4.043, 4.792, 18.345], [7.338, 1.552, 15.916], [7.068, 6.234, 16.882], [2.175, 10.201, 14.472], [0.446, 6.29, 16.744], [7.802, 7.22, 15.333]]}, "structure_after_r2SCAN": {"cell_angstrom": [10.5, 10.5, 30.0], "elements": "Si Si O O Si O Si O Si Si O O O O O O Si O O Si O O Si O O O O O Si O O O O Si O O Si Si O O Si O Si Si O O Si Si O O O O O O Si O O O O O O O Si O O Si O Si Si O O Si O O O O O O Hf O Hf O O O Hf O O O O O O O Hf O O Hf O O O Hf O Hf Hf Hf Hf O Hf O Hf Hf O Hf O O O O O Hf O O Hf Hf O O Hf Hf O O O O O O O O O Hf Hf O O O Hf O Hf Hf O Mo O Mo O O O O O Mo Mo O O O Zr O O O O O O O O Zr O Zr O Zr", "tags": "0101000011100001110111100100111111100110000111000101011000111001111011102221111221112111112212221111212212212112212121122121211112111222112111121111111111111111111111111111", "positions_angstrom": [[4.026, 0.804, 6.004], [6.836, 1.328, 12.478], [7.85, 9.579, 5.158], [7.75, 6.897, 9.703], [6.425, 9.243, 5.915], [7.815, 1.216, 8.372], [9.622, 6.257, 5.833], [5.628, 2.714, 8.651], [5.311, 9.196, 10.117], [2.63, 2.752, 10.319], [0.649, 5.789, 11.53], [0.784, 2.546, 5.313], [5.471, 4.987, 5.364], [0.204, 5.222, 5.132], [9.85, 6.064, 7.452], [5.369, 7.894, 9.111], [6.542, 1.565, 9.394], [1.803, 10.126, 9.582], [6.724, 6.075, 7.425], [6.369, 6.6, 8.926], [10.188, 4.441, 9.52], [3.636, 3.963, 10.023], [0.178, 4.308, 11.067], [9.876, 7.841, 5.486], [8.093, 5.905, 5.323], [5.415, 1.2, 15.909], [2.8, 4.302, 5.252], [1.184, 4.244, 7.326], [7.336, 8.894, 12.484], [5.747, 0.156, 9.529], [1.578, 6.195, 9.083], [2.23, 2.09, 8.929], [3.896, 9.393, 14.631], [4.796, 4.1, 8.919], [5.689, 5.278, 9.566], [3.598, 0.368, 7.537], [8.024, 10.09, 8.281], [1.027, 6.927, 10.438], [3.931, 9.49, 10.818], [4.524, 2.376, 5.848], [1.084, 0.961, 5.616], [5.212, 10.276, 5.531], [9.383, 9.387, 5.728], [8.732, 8.022, 10.304], [9.215, 2.978, 15.248], [3.383, 1.674, 11.241], [1.238, 4.073, 5.714], [2.177, 0.593, 8.326], [4.113, 4.438, 7.505], [7.666, 10.47, 12.765], [6.049, 7.687, 5.517], [2.013, 7.945, 11.103], [2.629, 0.649, 5.135], [8.324, 9.48, 9.722], [4.108, 1.879, 16.58], [6.734, 9.429, 7.518], [9.28, 9.691, 7.333], [1.032, 0.646, 7.204], [6.997, 1.932, 10.951], [1.39, 3.268, 11.174], [10.224, 7.691, 9.886], [10.432, 10.447, 5.034], [4.257, 4.004, 5.947], [1.876, 10.123, 12.452], [7.265, 2.374, 13.683], [2.356, 9.52, 11.024], [6.264, 8.781, 11.322], [0.467, 5.274, 8.346], [3.99, 1.954, 12.71], [8.681, 8.171, 11.915], [3.005, 1.724, 13.927], [6.55, 6.152, 5.83], [5.458, 10.332, 24.058], [7.924, 8.913, 22.716], [2.908, 10.456, 24.171], [6.665, 8.784, 18.66], [4.085, 1.832, 18.267], [0.142, 1.691, 22.115], [7.805, 3.662, 18.846], [10.431, 10.484, 24.214], [9.76, 1.91, 23.861], [9.248, 7.183, 20.289], [0.129, 8.86, 22.123], [6.438, 5.329, 18.683], [9.527, 5.247, 23.728], [4.037, 9.216, 17.806], [8.297, 10.969, 16.695], [9.277, 3.432, 20.27], [1.243, 3.478, 16.293], [0.219, 5.303, 22.106], [3.02, 7.114, 24.099], [7.948, 5.061, 22.544], [7.833, 10.419, 18.592], [0.524, 3.572, 24.008], [8.393, 6.939, 24.189], [6.68, 10.518, 22.488], [2.91, 0.775, 16.414], [9.504, 2.444, 17.964], [4.096, 7.124, 19.992], [5.108, 8.748, 19.984], [5.488, 1.857, 22.252], [5.314, 1.883, 20.061], [4.163, 8.796, 23.61], [1.853, 3.568, 22.482], [7.793, 6.997, 18.858], [2.676, 8.823, 22.195], [1.564, 10.519, 22.565], [4.097, 3.466, 16.311], [4.215, 1.61, 23.862], [0.035, 1.878, 19.986], [1.216, 7.139, 20.432], [9.585, 8.588, 23.766], [0.333, 6.999, 24.07], [5.378, 8.869, 21.979], [2.753, 5.361, 22.255], [1.348, 3.459, 20.461], [5.741, 2.3, 24.87], [5.01, 5.347, 20.142], [9.368, 10.656, 19.822], [8.61, 3.519, 24.57], [6.889, 6.888, 22.672], [10.47, 5.37, 20.009], [7.999, 1.429, 23.14], [1.254, 5.098, 18.564], [4.282, 5.497, 23.764], [8.452, 4.123, 13.568], [6.277, 8.983, 16.042], [4.044, 10.535, 20.049], [6.491, 3.496, 20.345], [3.439, 3.574, 23.933], [1.374, 10.539, 20.395], [6.637, 7.033, 20.566], [1.56, 8.816, 15.6], [5.512, 7.326, 24.046], [2.693, 1.705, 22.341], [1.646, 7.023, 22.501], [5.426, 5.123, 16.817], [6.62, 10.7, 20.462], [5.971, 4.852, 24.55], [5.379, 5.454, 22.136], [2.627, 10.646, 18.606], [9.234, 8.59, 18.165], [0.078, 8.74, 19.955], [6.8, 3.366, 23.63], [4.531, 6.424, 12.414], [4.593, 8.698, 16.132], [7.015, 4.912, 12.268], [-0.004, 2.344, 16.398], [1.182, 9.172, 18.196], [9.348, 8.715, 15.476], [3.928, 3.525, 20.278], [8.974, 5.329, 18.589], [6.807, 8.04, 13.717], [5.377, 5.084, 12.964], [0.189, 8.378, 16.664], [0.485, 0.857, 15.535], [4.425, 3.54, 12.723], [6.984, 3.7, 16.774], [2.582, 3.726, 18.662], [1.402, 1.813, 18.393], [5.288, 1.006, 12.776], [5.798, 5.193, 14.688], [9.588, 3.747, 12.093], [4.432, 6.944, 16.149], [8.795, 5.806, 14.393], [6.834, 1.729, 18.462], [4.026, 5.098, 18.258], [7.237, 1.893, 15.959], [7.107, 6.592, 16.792], [2.149, 10.492, 14.445], [0.22, 6.707, 16.732], [7.901, 7.358, 15.204]]}, "run_times": ["melt and quench of 2 cells with the learned potential PET-MAD, 64 runs (172 atoms): 2,144 to 6,633 s each on 4 vCPUs (AMD EPYC, Intel Xeon).", "r²SCAN relaxation, 127 runs (172 atoms): 118 to 975 s each on 16 vCPUs (AMD EPYC, Intel Xeon).", "HSE06 single point, 4 runs (172 atoms): 532 to 841 s each on 16 vCPUs (AMD EPYC)."]}